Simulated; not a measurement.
{"formula": "C2H7GdO8S", "space_group": "P-1", "property": "Bader charges", "method": {"name": "r²SCAN+rVV10, with Bader's analysis of the density", "program": "our DFT code", "known_error": "In our tests on over 100 crystals, our DFT code's and VASP's mean charges of an element differed by 0.01 e in the median, and by about 0.3 e at most, in perchlorates, where our DFT code's match a calculation with all the electrons."}, "notes": ["Sites are numbered by element in the order of the structure's list, and are given only where an element's atoms differ by 0.05 e or more.", "A Bader charge is not an oxidation state: in a salt it's usually smaller, and in an alloy it also counts how the atoms share the space.", "Our own script averages the atoms' charges, and gives any maximum of the density on a bond between two like atoms of a non-metal or metalloid to those atoms.", "The remaining notes are on the crystal's structure and ground state.", "The gap in r²SCAN+rVV10 is typically 20 to 30% too narrow, by our tests.", "r²SCAN+rVV10 can choose the wrong magnetic order, or give one to a crystal that really has none."], "caution": "The crystal's structure or ground state is in some doubt; see the notes after the results.", "structure": {"cell": {"a": 6.693, "b": 6.812, "c": 8.557, "alpha": 111.68, "beta": 89.84, "gamma": 107.18}, "sites": [["Gd", "2i", 0.1185, 0.3524, 0.1323], ["H", "2i", 0.0724, 0.9794, 0.7109], ["H", "2i", 0.1155, 0.2038, 0.4268], ["H", "2i", 0.1759, 0.6812, 0.5069], ["H", "2i", 0.4036, 0.6842, 0.4486], ["H", "2i", 0.485, 0.1864, 0.2804], ["H", "2i", 0.4139, 1.0285, 0.8381], ["H", "2i", 0.4531, 0.9486, 0.3354], ["C", "2i", 0.2614, 0.8852, 0.1147], ["C", "2i", 0.4574, 0.0085, 0.2336], ["O", "2i", 0.0032, 0.1811, 0.3411], ["O", "2i", 0.1624, 0.5278, 0.7368], ["O", "2i", 0.1722, 0.6804, 0.0809], ["O", "2i", 0.1811, 0.9801, 0.0401], ["O", "2i", 0.21, 0.2594, 0.8457], ["O", "2i", 0.2524, 0.6254, 0.4119], ["O", "2i", 0.3166, 0.2498, 0.5743], ["O", "2i", 0.4885, 0.4487, 0.1681], ["S", "2i", 0.3005, 0.3986, 0.7473]], "relaxed_in": "r²SCAN+rVV10", "starting_structure": "a measured one from the Crystallography Open Database"}, "values": {"mean_charges_e": {"Gd": 2.33, "H": 0.4, "C": 0.8, "O": -1.35, "S": 4.09}, "charges_of_unlike_sites_e": {"H1": 0.64, "H2": 0.65, "H3": 0.64, "H4": 0.64, "H5": 0.06, "H6": 0.11, "H7": 0.07, "C1": 1.65, "C2": -0.05, "O1": -1.27, "O2": -1.43, "O3": -1.3, "O4": -1.3, "O5": -1.42, "O6": -1.26, "O7": -1.42, "O8": -1.43}, "mean_basin_volumes_Å3": {"Gd": 13.8, "H": 3.1, "C": 7.4, "O": 14.7, "S": 3.4}}, "ground_state": {"method": "r²SCAN+rVV10", "program": "our DFT code", "energy_above_hull_meV_per_atom": 31, "magnetic_order": "ferromagnetic", "kind_of_order_is_decided_in_this_method": false}, "notes_on_the_results": {"notes": ["The remaining notes are on the crystal's structure and ground state.", "The magnetic order is undecided, since the lowest states are too close to rank with confidence."]}, "run_times": {"this_property": ["Our DFT code, r²SCAN+rVV10 single point with Bader charges (38 atoms, 120 k-points, spin-polarised): 2.6 min on 16 vCPUs (AMD EPYC)."]}}